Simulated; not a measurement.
{"formula": "CuAl", "space_group": "C2/m", "property": "Seebeck coefficient against doping and temperature", "of": {"carriers": "electrons"}, "method": {"name": "Boltzmann equation at a constant relaxation time, on HSE06's bands with spin–orbit coupling, as our own script fitted them to its levels and r²SCAN's", "program": "The DFT code and BoltzTraP2 26.3.1", "known_error": "In our tests on five undoped semimetals at 300 K, it had the wrong sign in two, and missed the measured coefficients by 8 to 79 μV/K, while it gave another, Fe₂VAl, a false gap of about 1 eV. In later tests with the DFT code on ScAs and WSi₂, whose bands overlap by over 1 eV, it had the right signs, and missed their small coefficients by up to 7 μV/K. Our only test on a doped crystal whose bands overlap by over 0.1 eV in r²SCAN was Cu₃SbSe₄, which is really a semiconductor, and there it missed measured coefficients by up to 370 μV/K."}, "notes": ["Each mass is that of one parabolic band with as many electrons and the same conductivity or Seebeck coefficient. Those are of the electrons alone, and count the undoped crystal's own among them. The Seebeck mass is null where no such band was found.", "The values without an axis are for grains of all orientations side by side. In so low a symmetry the axes are the conductivity's principal ones, which are found anew at each doping and temperature.", "While one sign of carrier conducts, the coefficient depends on how the relaxation time changes with energy, and not on its length. The second set of values has scattering in proportion to the density of states, which in doped crystals missed measurements by more, nearly always falling short, and sometimes had the wrong sign. Among undoped semimetals it had the measured sign in CoSi, NbP, NbAs, TaAs and ScAs, but on r²SCAN's bands not in Fe₂VAl.", "Doping only moves the Fermi level in the static crystal's bands, which is crude at 10²¹ per cm³. Phonon drag and polarons are left out, and whether the crystal can be so doped or so heated isn't calculated."], "caution": "Some of these results are doubtful; see the notes after them.", "structure": {"cell": {"a": 11.989, "b": 4.064, "c": 6.859, "beta": 124.98}, "sites": [["Cu", "2a", 0, 0, 0], ["Cu", "4i", 0.1088, 0, 0.4455], ["Cu", "4i", 0.2579, 0, 0.2753], ["Al", "2d", 0, 0.5, 0.5], ["Al", "4i", 0.1557, 0, 0.8499], ["Al", "4i", 0.3773, 0, 0.7591]], "relaxed_in": "r²SCAN", "starting_structure": "a measured one from the Crystallography Open Database"}, "values": {"seebeck_coefficient_microvolt_per_K": null}, "ground_state": {"method": "r²SCAN", "program": "dft", "energy_above_hull_meV_per_atom": 0, "magnetic_order": "none"}, "notes_on_the_results": {"notes": ["The fit to HSE06's levels misses by more than our check allows. The interpolation misses further points by about 57 meV, which is more than our check allows. So the figures are only a guide, and aren't counted as this crystal's values.", "The bands are r²SCAN's, corrected by a fit to HSE06's own levels at 67 k-points. Near the edges the fit misses a point that is left out of it by about 201 meV, on average.", "The bands have an overlap of 4.04 eV, against an overlap of 3.40 eV in r²SCAN with spin–orbit coupling. A narrow gap or an overlap can change much with the method, and these results with it. HSE06 was made self-consistent on a thin k-mesh, which can widen a narrow gap by about 0.05 eV.", "Within 0.3 eV of their bottom, the conduction bands have minima at a point near k = (0, 0.35, 0) (2 valleys). Here k is in the reciprocal axes of the conventional cell. Valleys with a barrier of under 15 meV between them count as one.", "BoltzTraP2 interpolated the bands from 617 k-points that symmetry leaves distinct, and misses further points in and around the overlap by about 57 meV.", "If the real crystal has a gap, even HSE06 may leave it too narrow or closed, since the structure was relaxed without one, which can move the bonds that set it.", "The undoped crystal's own electrons and holes change the coefficient by 10 μV/K or more up to 10²¹ per cm³ at 300 K, up to 10²¹ at 600 K and up to 10²¹ at 900 K, and the second set's often at heavier doping and lower temperature too. Those values, of which some even have their sign reversed, hang on the overlap, and on giving electrons and holes the same relaxation time.", "The undoped values hang on the overlap, and the coefficient above all on the assumption that electrons and holes have the same relaxation time.", "No doping that was calculated gives the coefficient the carriers' own sign, so they have no power factor."]}, "run_times": {"this_property": ["r²SCAN+SOC single point with band energies, 10 runs (10 atoms, 360 k-points): from 17 s (bands at 13 k-points) to 31 s (bands at 91 k-points) on 16 vCPUs (AMD EPYC), summing to 4.5 min.", "Gaussian-process model of a hybrid's correction to the bands, 5 runs: 1 to 2 s each on 4 vCPUs, summing to 6 s.", "HSE06+SOC single point with band energies, 4 runs (10 atoms, 36 k-points, light settings): from 4.4 min (bands at 12 k-points) to 6.4 min (bands at 18 k-points) on 16 vCPUs (AMD EPYC), summing to 21 min.", "BoltzTraP2, band interpolation and Boltzmann transport (10 atoms, 16 bands, 617 irreducible k-points): 12 s on 4 vCPUs (Intel Xeon).", "BoltzTraP2, band interpolation and search for valleys (10 atoms, 16 bands, 617 irreducible k-points): 4 s on 4 vCPUs (Intel Xeon).", "Together these used 6.8 vCPU-hours."]}}